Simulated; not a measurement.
{"property": "hyperfine couplings of a paramagnetic defect, as ESR and ENDOR would see them", "host": "hafnon, HfSiO₄", "formula": "HfSiO4", "defect": "Al on a site of Si next to P on a site of Si", "symbol": "Al_Si–P_Si", "charge": -1, "spin_S": "1/2", "method": "Every coupling is calculated by DFT, and not measured, in the plane-wave PAW program VASP 6.6.1 (a patched build), with the tensors as in Szász, Hornos, Marsman and Gali (Phys. Rev. B 88, 075202). Each is under its method's name: the screened hybrid HSE06; DD-PBE0, an unscreened hybrid with a share of 1/ε∞ = 0.269 of exact exchange (with ε∞ from r²SCAN in our DFT code); the meta-GGA r²SCAN; or the GGA PBEsol. With less exact exchange a trapped carrier tends to spread further. The cell has 180 sites, on r²SCAN's lattice from our DFT code, with the Γ point alone, a cutoff of 400 eV and the PAW files Al_GW, Hf_sv, O, P_GW and Si_GW. The starting structure and the spin came from an earlier search over sites, shapes and spins, in r²SCAN and HSE06 in our DFT code. HSE06 relaxed it at that spin, aiming at forces under 0.05 eV/Å. Each method was then made self-consistent at that one structure and spin, from HSE06's orbitals. The contact term includes VASP's perturbative term for the core's polarisation at O, which VASP finds with a GGA's potential in every method. It leaves out the frozen core's polarisation at Al, Hf, P and Si. No quadrupole coupling is given for Hf, as the field gradient there depends too much on the PAW file or on spin–orbit coupling. The calculation is scalar-relativistic, with no spin–orbit coupling, and so has no g shift and no orbital term. It has no vibrations either. Nuclear spins, moments and abundances are from EasySpin's table, after Stone (IAEA INDC(NDS)-0658 and 0650).", "lab_check": "For nuclei other than transition-metal guests' own, the method passed its check against 73 measured couplings of 45 centres: HSE06's median error in a coupling's size was 7%, with 65 within 30%. DD-PBE0's was 7%, r²SCAN's 10% and PBEsol's 19%. HSE06's median error in 16 measured quadrupole couplings' sizes was 8%, and 58 of 71 centres had the point group of their source's model. Signs weren't checked, and many of the measured values were read from abstracts or from others' tables. Another 8 measured centres have no finished calculation.", "known_error": "In tests in HSE06 on a few centres, the largest coupling of the atom with the most spin changed by up to 7% in a cell twice as large (5 centres, in SiC, AlN, Si₃N₄ and HfO₂), by up to 3% with a higher cutoff and finer grids (9 centres), and by under 1% when relaxed further (10). In the first two of those tests, weaker couplings changed by up to 11% and 6%. All of those were at the Γ point. For five more centres in smaller cells of InGaZnO₄, In₂O₃ and ZnO, three of them at a mean-value point, the higher cutoff and finer grids changed none by over 4%. In narrower gaps the spin reaches further, and the errors are larger: for Se⁺ in Si, in PBEsol, 512 sites on a mesh changed the nearest Si's coupling by about 20%, and a weaker one by over a factor of two. Each PAW file was tested on a few small radicals or free ions, against all-electron X2C in PySCF in the same functional, with the coupling's operator by our own code. Each isotope below has VASP's error in a for the worst test with s-like spin, and for the worst with pure p or d spin, whose a comes from polarisation alone, where there was such a test. Those errors are percentages of the all-electron HSE06 value, and a positive one lies on the side away from zero. With p or d spin, much of r²SCAN's and PBEsol's difference from HSE06 in a is this error in the core's treatment, so b and the atoms' spins compare the functionals more fairly. The field gradients weren't tested in that way. Quadrupole couplings of B, Zn, Ga, Ge and In may be somewhat off. Searching 61 defects again, with three times the random moves, found a lower state at 7 of their 183 stable charges (4%).", "definitions": "Couplings are for H = S·A·I, with the state's whole spin S, and include the sign of the isotope's magnetic moment. The isotropic part a is the contact term. The axial part b is half of the dipolar principal value of largest size, so an axial tensor has a + 2b along its axis and a − b across it. At g = 2, 28.0 MHz splits a line by 1 mT. Vzz is the electric field gradient's principal value of largest size, and η is |Vxx − Vyy|/|Vzz|. In the methods other than HSE06, b and Vzz are from the principal values whose axes lie nearest to HSE06's. An atom's spin is the net spin, in electrons, of all the space that is nearer to it than to any other atom, so a vacancy's is shared among its neighbours. The parts by angular momentum are those within its PAW sphere, which misses much of a diffuse orbital and can take in some of a neighbour's. Places are in Å from the defect's middle. They and the axes are in the Cartesian frame of the primitive cell below. A small v is a vacancy.", "notes": ["In the search this charge was never the lowest, at any Fermi level in the gap, so it would be seen only out of equilibrium, as after light or irradiation.", "The quadrupole coupling of Al may be somewhat too small, through its PAW file."], "structure_in_HSE06": {"in_words": "One Al lies on a 4-fold site of Si, with 4 O at 1.72 to 1.73 Å. One P lies on a 4-fold site of Si, with 4 O at 1.60 to 1.69 Å. Those two atoms are 3.75 Å apart.", "atoms_as_element_x_y_z_spin": ["Al -0.07 1.72 -0.75 0.00", "P 0.07 -1.72 0.74 0.48", "O -1.18 -1.61 -0.25 0.03", "O 0.00 -0.49 1.77 0.02", "O 1.15 -1.24 -0.45 0.17", "O -0.37 -2.79 1.97 0.17", "O -0.14 0.51 -1.97 0.00", "O 1.19 1.73 0.44 0.00", "O -0.06 2.99 -1.92 0.00", "O -1.32 1.70 0.45 0.00", "Hf -0.06 1.71 2.20 0.00", "Hf -0.08 1.74 -3.71 0.00"]}, "spin_on_all_atoms_by_element": {"HSE06": {"Al": 0.0, "Hf": 0.04, "O": 0.47, "P": 0.48, "Si": 0.01}, "DD-PBE0": {"Al": 0.0, "Hf": 0.04, "O": 0.47, "P": 0.48, "Si": 0.01}, "r²SCAN": {"Al": 0.0, "Hf": 0.05, "O": 0.47, "P": 0.48, "Si": 0.01}, "PBEsol": {"Al": 0.0, "Hf": 0.07, "O": 0.48, "P": 0.44, "Si": 0.01}}, "isotopes": {"³¹P": {"I": "1/2", "γ/2π_MHz/T": 17.251, "natural_abundance_percent": 100.0, "tests_on_radicals": {"with s-like spin": {"all_electron_a_in_HSE06_MHz": 1159, "VASP's_error_percent": {"HSE06": 2, "r²SCAN": -4, "PBEsol": 3}}, "with pure p spin": {"all_electron_a_in_HSE06_MHz": 131, "VASP's_error_percent": {"HSE06": 14, "r²SCAN": -21, "PBEsol": 31}}, "VASP's_error_in_b_in_HSE06_percent": -1}}, "²⁷Al": {"I": "5/2", "γ/2π_MHz/T": 11.103, "Q_barn": 0.1466, "natural_abundance_percent": 100.0, "tests_on_radicals": {"with s-like spin": {"all_electron_a_in_HSE06_MHz": 640, "VASP's_error_percent": {"HSE06": -1, "r²SCAN": -5, "PBEsol": 0}}, "with pure p spin": {"all_electron_a_in_HSE06_MHz": -118, "VASP's_error_percent": {"HSE06": 4, "r²SCAN": 11, "PBEsol": -4}}, "VASP's_error_in_b_in_HSE06_percent": 0}}, "¹⁷O": {"I": "5/2", "γ/2π_MHz/T": -5.774, "Q_barn": -0.0256, "natural_abundance_percent": 0.038, "tests_on_radicals": {"with s-like spin": {"all_electron_a_in_HSE06_MHz": -275, "VASP's_error_percent": {"HSE06": 3, "r²SCAN": 15, "PBEsol": 6}}, "with pure p spin": {"all_electron_a_in_HSE06_MHz": -58.8, "VASP's_error_percent": {"HSE06": 5, "r²SCAN": 69, "PBEsol": 19}}, "VASP's_error_in_b_in_HSE06_percent": 2}}, "¹⁷⁷Hf": {"I": "7/2", "γ/2π_MHz/T": 1.728, "Q_barn": 3.37, "natural_abundance_percent": 18.6, "tests_on_radicals": {"with pure d spin": "none", "with s-like spin": {"all_electron_a_in_HSE06_MHz": 511, "VASP's_error_percent": {"HSE06": 10, "r²SCAN": 10, "PBEsol": 12}}, "VASP's_error_in_b_in_HSE06_percent": -7}}, "²⁹Si": {"I": "1/2", "γ/2π_MHz/T": -8.465, "natural_abundance_percent": 4.6832, "tests_on_radicals": {"with s-like spin": {"all_electron_a_in_HSE06_MHz": -416, "VASP's_error_percent": {"HSE06": 1, "r²SCAN": -5, "PBEsol": 2}}, "with pure p spin": {"all_electron_a_in_HSE06_MHz": -145, "VASP's_error_percent": {"HSE06": 3, "r²SCAN": -15, "PBEsol": 8}}, "VASP's_error_in_b_in_HSE06_percent": -1}}}, "about_the_shells": "No symmetry was imposed on the runs. The approximate point group has those of the crystal's operations that keep the nearby atoms within 0.07 Å (0.2 Å in a flexible network, if its bonds match), and the main spins and their couplings within 15%, in HSE06 or on a mesh if one was run. Spins and tensors are averaged over it, since the supercell and its k-point often have less symmetry than the defect. Where they split like nuclei by more than that, the group found is too low. A shell is the nuclei of one element that lie about as far from the defect's middle and whose principal values match within about 5% of the largest, by symmetry or by chance. Its values are their mean, and its place, neighbours and axis are those of one of them. Only the defect's own atoms, those with the most spin and the most strongly coupled are given, and none that lies nearly as close to the defect's image in the next cell. The values are for one frozen structure, whose spin can be gathered on fewer atoms than ESR finds. A real centre that hops or tunnels between like distortions shows their average, and one on another of the host's sites may differ.", "approximate_point_group": "C1", "shells": [{"nucleus": "³¹P", "count": 1, "role": "the defect's own and the one with the most spin in HSE06", "place_Å": "0.07 -1.72 0.75", "neighbours": "4 O at 1.60 to 1.69 Å", "spin_on_each_atom": {"HSE06": 0.48, "DD-PBE0": 0.481, "r²SCAN": 0.478, "PBEsol": 0.441}, "spin_in_its_sphere_in_HSE06": {"s": 0.13, "p": 0.164, "d": 0.045}, "isotropic_a_MHz": {"HSE06": 2937, "DD-PBE0": 2948, "r²SCAN": 2918, "PBEsol": 2744}, "axial_b_MHz": {"HSE06": 130, "DD-PBE0": 132, "r²SCAN": 128, "PBEsol": 112}, "principal_values_in_HSE06_MHz": [3198, 2827, 2786], "axis_of_b_in_HSE06": "-0.67 0.74 0.03"}, {"nucleus": "²⁷Al", "count": 1, "role": "the defect's own", "place_Å": "-0.07 1.72 -0.75", "from_the_nearest_atom_with_the_most_spin_Å": 3.75, "neighbours": "4 O at 1.72 to 1.73 Å", "spin_on_each_atom": {"HSE06": 0.0, "DD-PBE0": 0.0, "r²SCAN": 0.0, "PBEsol": 0.0}, "isotropic_a_MHz": {"HSE06": -0.18, "DD-PBE0": -0.19, "r²SCAN": -0.2, "PBEsol": -0.16}, "axial_b_MHz": {"HSE06": 0.25, "DD-PBE0": 0.25, "r²SCAN": 0.24, "PBEsol": 0.23}, "principal_values_in_HSE06_MHz": [-0.46, -0.4, 0.31], "axis_of_b_in_HSE06": "-0.22 0.94 -0.27", "quadrupole_coupling_eQVzz/h_MHz": {"HSE06": -9.71, "DD-PBE0": -9.74, "r²SCAN": -9.23, "PBEsol": -9.45}, "η_in_HSE06": 0.21}, {"nucleus": "¹⁷O", "count": 1, "place_Å": "-0.37 -2.79 1.97", "from_the_nearest_atom_with_the_most_spin_Å": 1.69, "neighbours": "1 P at 1.69 Å and 2 Hf at 2.11 to 2.17 Å", "spin_on_each_atom": {"HSE06": 0.172, "DD-PBE0": 0.173, "r²SCAN": 0.168, "PBEsol": 0.163}, "spin_in_its_sphere_in_HSE06": {"s": 0.017, "p": 0.124}, "isotropic_a_MHz": {"HSE06": -152, "DD-PBE0": -153, "r²SCAN": -156, "PBEsol": -139}, "core's_part_of_a_in_HSE06_MHz": 20.4, "axial_b_MHz": {"HSE06": -27.4, "DD-PBE0": -27.6, "r²SCAN": -27.1, "PBEsol": -24.7}, "principal_values_in_HSE06_MHz": [-206, -125, -123], "axis_of_b_in_HSE06": "-0.63 -0.24 0.74", "quadrupole_coupling_eQVzz/h_MHz": {"HSE06": -4.14, "DD-PBE0": -4.14, "r²SCAN": -4.0, "PBEsol": -3.91}, "η_in_HSE06": 0.55}, {"nucleus": "¹⁷O", "count": 1, "place_Å": "1.15 -1.24 -0.45", "from_the_nearest_atom_with_the_most_spin_Å": 1.68, "neighbours": "1 P at 1.68 Å and 2 Hf at 2.12 to 2.20 Å", "spin_on_each_atom": {"HSE06": 0.171, "DD-PBE0": 0.172, "r²SCAN": 0.167, "PBEsol": 0.162}, "spin_in_its_sphere_in_HSE06": {"s": 0.016, "p": 0.124}, "isotropic_a_MHz": {"HSE06": -144, "DD-PBE0": -145, "r²SCAN": -149, "PBEsol": -131}, "core's_part_of_a_in_HSE06_MHz": 20.6, "axial_b_MHz": {"HSE06": -27.5, "DD-PBE0": -27.7, "r²SCAN": -27.2, "PBEsol": -24.8}, "principal_values_in_HSE06_MHz": [-199, -117, -115], "axis_of_b_in_HSE06": "-0.25 -0.68 0.69", "quadrupole_coupling_eQVzz/h_MHz": {"HSE06": -4.29, "DD-PBE0": -4.3, "r²SCAN": -4.14, "PBEsol": -4.04}, "η_in_HSE06": 0.59}, {"nucleus": "¹⁷O", "count": 1, "place_Å": "-1.18 -1.61 -0.25", "from_the_nearest_atom_with_the_most_spin_Å": 1.6, "neighbours": "1 P at 1.60 Å and 2 Hf at 2.20 to 2.33 Å", "spin_on_each_atom": {"HSE06": 0.029, "DD-PBE0": 0.029, "r²SCAN": 0.027, "PBEsol": 0.031}, "spin_in_its_sphere_in_HSE06": {"s": 0.002, "p": 0.017}, "isotropic_a_MHz": {"HSE06": -22.2, "DD-PBE0": -22.2, "r²SCAN": -24.1, "PBEsol": -23.3}, "core's_part_of_a_in_HSE06_MHz": 2.88, "axial_b_MHz": {"HSE06": -4.61, "DD-PBE0": -4.64, "r²SCAN": -4.38, "PBEsol": -4.46}, "principal_values_in_HSE06_MHz": [-31.4, -17.8, -17.4], "axis_of_b_in_HSE06": "-0.60 0.69 -0.40", "quadrupole_coupling_eQVzz/h_MHz": {"HSE06": -5.98, "DD-PBE0": -6.0, "r²SCAN": -5.81, "PBEsol": -5.53}, "η_in_HSE06": 0.38}, {"nucleus": "¹⁷O", "count": 1, "place_Å": "0.00 -0.49 1.77", "from_the_nearest_atom_with_the_most_spin_Å": 1.6, "neighbours": "1 P at 1.60 Å and 2 Hf at 2.24 to 2.27 Å", "spin_on_each_atom": {"HSE06": 0.023, "DD-PBE0": 0.023, "r²SCAN": 0.021, "PBEsol": 0.025}, "spin_in_its_sphere_in_HSE06": {"s": 0.002, "p": 0.014}, "isotropic_a_MHz": {"HSE06": -15.4, "DD-PBE0": -15.4, "r²SCAN": -16.8, "PBEsol": -16.7}, "core's_part_of_a_in_HSE06_MHz": 2.36, "axial_b_MHz": {"HSE06": -3.88, "DD-PBE0": -3.89, "r²SCAN": -3.69, "PBEsol": -3.87}, "principal_values_in_HSE06_MHz": [-23.2, -11.7, -11.4], "axis_of_b_in_HSE06": "0.68 -0.57 -0.46", "quadrupole_coupling_eQVzz/h_MHz": {"HSE06": -5.97, "DD-PBE0": -5.99, "r²SCAN": -5.81, "PBEsol": -5.52}, "η_in_HSE06": 0.4}, {"nucleus": "¹⁷⁷Hf", "count": 1, "place_Å": "3.22 -1.53 -0.75", "from_the_nearest_atom_with_the_most_spin_Å": 3.49, "neighbours": "8 O at 2.10 to 2.27 Å", "spin_on_each_atom": {"HSE06": 0.008, "DD-PBE0": 0.007, "r²SCAN": 0.01, "PBEsol": 0.015}, "spin_in_its_sphere_in_HSE06": {"d": 0.008}, "isotropic_a_MHz": {"HSE06": -6.79, "DD-PBE0": -6.76, "r²SCAN": -8.54, "PBEsol": -6.65}, "axial_b_MHz": {"HSE06": 0.34, "DD-PBE0": 0.33, "r²SCAN": 0.34, "PBEsol": 0.48}, "principal_values_in_HSE06_MHz": [-7.17, -7.09, -6.12], "axis_of_b_in_HSE06": "-0.42 0.86 -0.27"}, {"nucleus": "²⁹Si", "count": 1, "place_Å": "-0.07 -4.87 5.25", "from_the_nearest_atom_with_the_most_spin_Å": 5.5, "neighbours": "4 O at 1.62 to 1.63 Å", "spin_on_each_atom": {"HSE06": 0.001, "DD-PBE0": 0.001, "r²SCAN": 0.001, "PBEsol": 0.001}, "isotropic_a_MHz": {"HSE06": -1.66, "DD-PBE0": -1.61, "r²SCAN": -1.8, "PBEsol": -2.18}, "axial_b_MHz": {"HSE06": -0.21, "DD-PBE0": -0.2, "r²SCAN": -0.22, "PBEsol": -0.23}, "principal_values_in_HSE06_MHz": [-2.08, -1.5, -1.42], "axis_of_b_in_HSE06": "0.24 0.77 -0.59"}], "agreement_between_methods": {"about": "Each is against HSE06. The overlap is 1 − Σ|s − s′|/Σ(|s| + |s′|) over all atoms, and is 1 where their spins are the same. The counts and the mean are over the shells above that have a principal value of 5 MHz or more in HSE06, and the mean is of the changes' sizes, in the principal value whose axis lies nearest to that of HSE06's largest. DD-PBE0 has nearly HSE06's share of exact exchange in this host, so their agreement is little test.", "DD-PBE0": {"overlap_of_the_atoms'_spins": 1.0, "shells_with_the_same_sign_of_a": "6 of 6", "same_strongest_shell": true, "mean_change_in_the_largest_principal_value_percent": 0}, "r²SCAN": {"overlap_of_the_atoms'_spins": 0.98, "shells_with_the_same_sign_of_a": "6 of 6", "same_strongest_shell": true, "mean_change_in_the_largest_principal_value_percent": 6}, "PBEsol": {"overlap_of_the_atoms'_spins": 0.94, "shells_with_the_same_sign_of_a": "6 of 6", "same_strongest_shell": true, "mean_change_in_the_largest_principal_value_percent": 6}}, "host_crystal": {"space_group": "I4_1/amd", "primitive_cell_Å": ["3.2906 3.2906 2.9854", "-3.2906 -3.2906 2.9854", "3.2906 -3.2906 -2.9854"], "supercell_matrix": [[3, 1, 1], [-1, 0, 2], [-2, -3, -2]], "nearest_image_Å": 13.7}, "run_times": ["a rough start in PBEsol or PBEsol+U, an HSE06 relaxation, and the couplings in HSE06 and then in the three other methods, in VASP (180 atoms): 12,553 s on 16 vCPUs (AMD EPYC)."]}